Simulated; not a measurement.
{"formula": "RbAgS3", "space_group": "C2/c", "property": "spin–orbit splittings at the band edges", "method": {"name": "r²SCAN with spin–orbit coupling", "program": "dft", "known_error": "In our tests on 11 semiconductors with no atom heavier than tellurium, r²SCAN's split-off energies were typically 5% under the measured ones (in Carrier and Wei, arXiv:cond-mat/0403409), while its gaps are usually too narrow, and its spin splittings have had only one test against measurement (Sakano et al., arXiv:1205.3005)."}, "notes": ["The bands, and so the gap, were made self-consistent with spin–orbit coupling, with no atom moved.", "The crystal has an inversion, which with time reversal keeps every level twofold, so no band's spins are split.", "Coordinates of k are in the reciprocal axes of the conventional cell.", "The remaining notes are on the crystal's structure and ground state.", "r²SCAN+rVV10 puts Cu's and Ag's filled d levels too high, so such a compound's gap is typically 0.6 to 1.1 eV too narrow, and can close."], "values": {"r²SCAN_gap_without_the_coupling_eV": 1.29, "r²SCAN_gap_with_the_coupling_eV": 1.29, "valence_top_at": "near k = (0.51, 0.04, 0.06)", "conduction_bottom_at": "zone-boundary point k = (0, 1, 0)", "valence_spin_splitting_meV": 0, "valence_spin_splitting_coefficient_α_eV_Å": 0, "conduction_spin_splitting_meV": 0, "conduction_spin_splitting_coefficient_α_eV_Å": 0}, "structure": {"cell": {"a": 6.164, "b": 11.961, "c": 7.408, "beta": 108.46}, "sites": [["Rb", "4e", 0, 0.1603, 0.25], ["Ag", "4e", 0, 0.4501, 0.25], ["S", "4e", 0, 0.8143, 0.25], ["S", "8f", 0.2531, 0.0837, 0.9341]], "relaxed_in": "r²SCAN+rVV10", "starting_structure": "a calculated one from the Alexandria database"}, "ground_state": {"method": "r²SCAN+rVV10", "program": "dft", "energy_above_hull_meV_per_atom": 57, "magnetic_order": "none"}, "notes_on_the_results": {"notes": ["Without the coupling, neither edge is a threefold level that lies clear of the other bands, so no split-off energy is given."]}, "run_times": {"this_property": ["r²SCAN single point, 2 runs (10 atoms): 15 s (36 k-points) and 24 s (180 k-points) on 4 vCPUs (Intel Xeon).", "r²SCAN single point with band energies (10 atoms, 36 k-points, bands at 97 k-points): 5 s on 16 vCPUs (Intel Xeon).", "r²SCAN single point with band energies, 2 runs (10 atoms, 36 k-points): 14 s (bands at 15 k-points) and 30 s (bands at 50 k-points) on 4 vCPUs (Intel Xeon).", "r²SCAN+SOC single point with band energies (10 atoms, 36 k-points, with a search for the band edges over many further k-points): 15 s on 16 vCPUs (Intel Xeon).", "Together these used 11 vCPU-minutes."]}}